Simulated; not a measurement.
{"formula": "BaCuSeF", "space_group": "P4/nmm", "property": "the gap and the moments in a hybrid functional", "method": {"name": "a hybrid functional, starting from the crystal as relaxed in r²SCAN", "program": "dft", "settings": {"hybrid": "B3LYP"}, "run_in": "B3LYP", "as_run": ["The DFT code calculated the crystal as relaxed in r²SCAN, with no atom moved, in B3LYP, which has 20% exact exchange at every range, with parameters fitted to molecules."], "in_general": "Bands and any moments are made self-consistent in the hybrid from the ground state's magnetic order, with atoms held and without spin–orbit coupling. The less a crystal screens, the more exact exchange it needs. In our tests against 125 nonmagnetic solids' measured gaps, HSE06 was mostly nearer where PBE0 gave under 5 eV, which averaged 0.5 too wide. PBE0 was nearer above. Beyond 6.5 eV both fell short. The DFT code gives the levels and the moments, and our own scripts find the band edges among them."}, "notes": ["The DFT code calculated the crystal as relaxed in r²SCAN, with no atom moved, in B3LYP, which has 20% exact exchange at every range, with parameters fitted to molecules."], "values": {"band_gap_by_B3LYP_in_eV": 2.96}, "structure": {"origin_choice": 2, "cell": {"a": 4.221, "c": 9.17}, "sites": [["Ba", "2c", 0.25, 0.25, 0.3288], ["Cu", "2a", 0.75, 0.25, 0], ["Se", "2c", 0.25, 0.25, 0.8483], ["F", "2b", 0.75, 0.25, 0.5]], "relaxed_in": "r²SCAN", "starting_structure": "a calculated one from the Materials Project"}, "notes_on_the_results": {"notes": ["Band gap (B3LYP): 2.96 eV, direct, at Γ. r²SCAN's own gap is 1.73 eV, and direct."]}, "run_times": {"this_calculation": ["B3LYP single point (8 atoms, 64 k-points): 49 s on 16 vCPUs (Intel Xeon)."]}}